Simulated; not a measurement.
{"material": "amorphous Al₂SiO₅", "defect": "interstitial K", "method": "These results are calculated by density functional theory, in the hybrid HSE06 unless a key names another functional. The film is modelled by 6 periodic cells, with no surface, which were chosen from 8 for a low energy, a wide gap and few dangling bonds. First the learned potential PET-MAD-S 1.6 quenched them from the melt at about 70 K/ps, with springs to keep hot anions from pairing. r²SCAN then aged each by keeping whichever of over 100 local disturbances lowered it, and r²SCAN+rVV10 relaxed it to zero stress. Plain r²SCAN then relaxed its atoms once more. Each site is a random hollow of a cell. The film only relaxes about the defect, and isn't melted or annealed with it, so an impurity that was there during growth may be bonded otherwise. The search can move the defect by a bond or more, and to another place at each charge. Our plane-wave PAW DFT code relaxed each charge at fixed volume and spin, first in r²SCAN (500 eV) from distorted starts and from the neighbouring charges' structures, and then in HSE06 (450 eV) from the best of those, at the k-point (¼, ¼, ¼), with Γ too for the band edges. Spin–orbit coupling and zero-point motion are left out. Charged cells have Kumagai and Oba's correction, and vertical levels that of Gake et al., both in our own code, with the film's dielectric constants from perturbation theory in r²SCAN, at Γ in one to three of its cells.", "known_error": "In our tests, mostly on vacancies, H and main-group guests in oxides and nitrides, a site's thermodynamic level in HSE06 moved by 0.05 eV in VASP at the same structures (root mean square), by 0.2 in a cell four times as large, and by 0.2 with 60% more starts, which moved a mean of six sites by 0.1. Most hardly moved, and a few by 1 eV or more. Those starts moved HSE06's vertical levels by 0.4 eV, and formation energies in both HSE06 and r²SCAN by 0.2, apart from two sites in Si₃N₄. Where we compared them, HSE06's gaps of such cells lay from about 1.5 eV under measured ones (SiO₂ and AlN) to about 1 over (Nb₂O₅), so whether a level near an edge is in a real film's gap isn't settled.", "check_against_measurements": "In HSE06, eleven vertical levels in amorphous oxides were 0.9 eV from measured absorption, photoemission and detrapping energies (root mean square), which misses our bar of 0.6, though an absorption also has the attraction that these leave out. The error in a change was 1.2 eV, against 2.1 for predicting none. HSE06's thermodynamic levels in two silicate glasses failed against redox potentials in melts: under 80% of pairs were in order, and changes were worse than predicting none. A melt compensates each charge and these cells don't, and the errors follow the defect's charge, by about 1 eV for each unit.", "warnings": ["Some of these results are doubtful; see the notes after them."], "definitions": "A level is the Fermi level at which two relaxed charges are equal in energy, whatever barrier lies between them. A vertical level keeps the atoms of its first charge, and has no attraction between electron and hole. Each method's edges are its own highest filled and lowest empty levels of the same cell with nothing added. They can be tail states, and they and the film's own traps can lie on the miscoordinated atoms that a fast quench leaves. U is the level at which a charge gains an electron less that at which it loses one. It is given only at sites where every carrier is on or beside the defect, and the spin on the K changes in both steps with no bond between anions made or broken, so its mean needn't be the difference of the mean levels. A carrier counts as spread if under about half of it lies in a sphere of 15 atoms' volume. So small a cell can't hold a shallow, hydrogen-like state. A state with no unpaired electron is spin-restricted. Each method has its own state of each charge, which is the lowest that it found, except that one with a spread carrier has to be 0.7 eV lower to count, and one with a carrier trapped elsewhere 0.5 eV. Charges that weren't tried can be lower, as the film itself can trap further carriers. A bond is any contact within 0.45 Å of the covalent radii's sum that no third atom bridges at over 80°. Formation energies have the Fermi level at the method's own valence edge, and exchange atoms with bcc K. They leave out what the glass itself gained, where undoing the defect shows a gain. If the K held all the change, its formal valence would be the charge. An atom's spin or share is that in its Voronoi cell.", "charges_tried": ["+1", "0"], "site": "3 of 6", "place_angstrom": [8.44, 4.78, 5.04], "the_host_cells_atoms_by_number_of_bonds_in_r2scan": {"Al": {"4": 16, "5": 12}, "O": {"2": 29, "3": 41}, "Si": {"4": 13, "5": 1}}, "structure_before_relaxing_made_from_the_r2scan_host": {"lattice_angstrom": [[10.836, -0.052, -0.068], [-0.042, 11.033, 0.379], [-0.039, 0.373, 11.604]], "positions_angstrom": {"Al1": [4.49, 10.91, 2.69], "Al2": [7.6, 1.71, 7.31], "Al3": [3.92, 1.87, 10.89], "Al4": [9.33, 0.58, 4.63], "Al5": [1.07, 10.72, 7.01], "Al6": [8.08, 1.33, 10.91], "Al7": [3.64, 9.95, 5.71], "Al8": [3.08, 2.95, 3.03], "Al9": [7.51, 7.66, 7.08], "Al10": [2.18, 7.51, 7.16], "Al11": [1.83, 11.22, 3.83], "Al12": [6.96, 8.62, 1.97], "Al13": [2.19, 4.21, 10.55], "Al14": [5.76, 9.87, 7.3], "Al15": [10.49, 7.97, 8.12], "Al16": [3.35, 7.99, 3.95], "Al17": [9.15, 9.67, 6.65], "Al18": [6.52, 4.99, 7.15], "Al19": [3.69, 4.76, 7.68], "Al20": [0.63, 6.58, 3.05], "Al21": [6.01, 3.89, 3.07], "Al22": [1.27, 1.67, 9.15], "Al23": [0.73, 4.82, 7.98], "Al24": [4.48, 9.98, 11.96], "Al25": [3.67, 1.08, 7.48], "Al26": [9.79, 9.84, 0.86], "Al27": [8.98, 8.54, 3.68], "Al28": [6.01, 0.95, 4.86], "O29": [10.24, 7.44, 3.68], "O30": [5.06, 4.54, 6.18], "O31": [5.78, 8.12, 7.89], "O32": [2.93, 9.26, 12.14], "O33": [4.68, 3.32, 11.36], "O34": [6.28, 11.39, 8.22], "O35": [3.66, 9.77, 3.82], "O36": [6.63, 1.58, 10.04], "O37": [5.32, 7.27, 10.34], "O38": [10.09, 2.98, 1.81], "O39": [1.07, 9.0, 7.48], "O40": [0.77, 4.08, 6.37], "O41": [5.44, 10.29, 5.57], "O42": [0.46, 4.22, 11.29], "O43": [1.55, 10.29, 2.42], "O44": [3.02, 5.22, 11.67], "O45": [6.98, 7.52, 0.69], "O46": [7.69, 6.14, 8.09], "O47": [8.68, 1.22, 3.03], "O48": [7.25, 7.9, 3.64], "O49": [4.18, 0.28, 0.52], "O50": [7.74, 1.16, 5.55], "O51": [2.31, 2.41, 10.42], "O52": [10.23, 0.45, 0.96], "O53": [0.27, 0.42, 9.72], "O54": [9.72, 9.72, 8.47], "O55": [9.01, 9.88, 4.8], "O56": [10.26, 11.16, 6.45], "O57": [3.3, 7.43, 8.5], "O58": [2.97, 8.24, 5.68], "O59": [4.37, 3.88, 2.26], "O60": [5.69, 5.25, 0.71], "O61": [5.45, 10.11, 10.52], "O62": [1.9, 0.93, 7.68], "O63": [3.3, 1.22, 3.03], "O64": [0.28, 3.15, 8.94], "O65": [5.45, 9.47, 1.87], "O66": [0.24, 5.54, 1.71], "O67": [1.48, 5.52, 4.14], "O68": [8.82, 10.72, 10.93], "O69": [1.76, 3.27, 1.99], "O70": [2.75, 5.69, 6.45], "O71": [9.67, 4.9, 9.25], "O72": [4.7, 1.49, 6.03], "O73": [7.65, 5.92, 10.69], "O74": [6.75, 6.55, 5.87], "O75": [0.23, 9.13, 12.43], "O76": [4.26, 1.16, 9.24], "O77": [7.45, 0.59, 0.84], "O78": [3.0, 3.52, 4.79], "O79": [11.04, 1.0, 3.51], "O80": [6.07, 0.63, 3.05], "O81": [3.57, 3.02, 7.27], "O82": [3.94, 10.32, 7.51], "O83": [6.73, 5.32, 3.59], "O84": [9.31, 7.89, 6.76], "O85": [5.51, 2.81, 4.39], "O86": [8.62, 9.25, 2.06], "O87": [2.08, 10.88, 5.56], "O88": [7.45, 9.45, 6.97], "O89": [6.99, 2.94, 2.04], "O90": [8.87, 1.14, 8.38], "O91": [9.55, 7.43, 9.52], "O92": [2.03, 7.73, 2.71], "O93": [0.68, 6.58, 7.8], "O94": [9.08, 2.73, 10.78], "O95": [2.31, 4.74, 8.9], "O96": [7.19, 3.38, 7.35], "O97": [5.13, 5.57, 8.38], "O98": [4.78, 7.05, 3.93], "Si99": [5.76, 0.45, 9.37], "Si100": [4.46, 3.11, 5.73], "Si101": [4.83, 7.16, 8.81], "Si102": [6.31, 6.68, 4.28], "Si103": [10.15, 1.42, 2.19], "Si104": [8.62, 6.16, 9.44], "Si105": [10.14, 3.61, 10.1], "Si106": [9.62, 10.96, 9.47], "Si107": [6.41, 6.71, 11.4], "Si108": [1.71, 8.96, 1.54], "Si109": [1.9, 4.72, 5.42], "Si110": [0.46, 4.01, 1.42], "Si111": [4.44, 4.26, 0.63], "Si112": [7.24, 1.39, 2.17], "K113": [8.44, 4.78, 5.04]}}, "gap_in_hse06_ev": 5.9, "gap_in_r2scan_ev": 4.75, "levels": [{"charges": "+1/0", "above_valence_edge_in_hse06_ev": 5.32, "below_conduction_edge_in_hse06_ev": 0.58, "above_valence_edge_in_r2scan_ev": 4.37, "notes_on_hse06": ["Here a carrier lies mainly on the film's atoms beyond the defect's first neighbours at charge 0, in a trap that the film has anyway or that the defect made."]}], "states_in_hse06": [{"charge": "+1", "unpaired_electrons": 0, "lowest_of_the_charges_tried_at_fermi_levels": "below 5.32 eV", "formation_energy_in_r2scan_ev": -4.85, "correction_included_in_hse06_ev": 0.49, "bonds_of_the_added_K": "O at 2.68, O at 2.81, O at 2.88, O at 2.98, O at 3.05 Å", "unpaired_electrons_tried_in_either_method": [0], "starts": {"HSE06": 1, "r²SCAN": 7}, "largest_force_ev_per_angstrom": 0.021, "relaxed_positions_of_atoms_that_moved_over_0.15_angstrom": {"O29": [10.12, 7.3, 3.67], "K113": [9.28, 5.15, 5.03]}}, {"charge": "0", "unpaired_electrons": 1, "carriers": "some trapped elsewhere in the film", "lowest_of_the_charges_tried_at_fermi_levels": "above 5.32 eV", "formation_energy_in_r2scan_ev": -0.49, "bonds_of_the_added_K": "O at 2.81, O at 2.88, O at 3.03, O at 3.05 Å", "atoms_with_most_spin": [{"atom": "Al4", "spin": 0.48, "from_the_added_atom_angstrom": 3.8, "bonds": "O at 1.83, O at 1.91, O at 1.94, O at 1.94 Å"}, {"atom": "K113", "spin": 0.1}], "unpaired_electrons_tried_in_either_method": [1], "starts": {"HSE06": 2, "r²SCAN": 15}, "largest_force_ev_per_angstrom": 0.02, "relaxed_positions_of_atoms_that_moved_over_0.15_angstrom": {"Al4": [9.33, 0.84, 4.79], "O50": [7.59, 1.14, 5.6], "O67": [1.33, 5.52, 4.18], "O79": [11.23, 1.02, 3.38], "K113": [9.28, 4.65, 4.64]}}], "notes_on_the_results": {"warnings": ["HSE06 often shares a hole between two O in silica, as at five of our six sites of Al there, where spin resonance finds it on one."]}}